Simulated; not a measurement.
{"formula": "SrAu2GaSn", "space_group": "I-4m2", "property": "Bader charges", "method": {"name": "r²SCAN, with Bader's analysis of the density", "program": "our DFT code", "known_error": "In our tests on over 100 crystals, our DFT code's and VASP's mean charges of an element differed by 0.01 e in the median, and by about 0.3 e at most, in perchlorates, where our DFT code's match a calculation with all the electrons."}, "notes": ["A Bader charge is not an oxidation state: in a salt it's usually smaller, and in an alloy it also counts how the atoms share the space.", "Our own script averages the atoms' charges, and gives any maximum of the density on a bond between two like atoms of a non-metal or metalloid to those atoms.", "Electrons between the atoms, as in an electride, count as an atom's unless the density has a maximum there.", "The values leave out spin–orbit coupling."], "structure": {"cell": {"a": 4.48, "c": 11.719}, "sites": [["Sr", "2a", 0, 0, 0], ["Au", "4e", 0, 0, 0.3823], ["Ga", "2c", 0, 0.5, 0.25], ["Sn", "2d", 0, 0.5, 0.75]], "relaxed_in": "r²SCAN", "starting_structure": "a calculated one from the Alexandria database"}, "values": {"mean_charges_e": {"Sr": 1.46, "Au": -1.07, "Ga": 0.29, "Sn": 0.39}, "mean_basin_volumes_Å3": {"Sr": 19.8, "Au": 28.3, "Ga": 18.4, "Sn": 22.9}}, "ground_state": {"method": "r²SCAN", "program": "our DFT code", "energy_above_hull_meV_per_atom": 53, "magnetic_order": "none"}, "notes_on_the_results": {"notes": ["The remaining notes are on the crystal's structure and ground state.", "The crystal lies 53 meV per atom above another structure of this formula, one from OQMD in space group P4/nmm."]}, "run_times": {"this_property": ["Our DFT code, r²SCAN single point with Bader charges (5 atoms, 864 k-points): 23 s on 4 vCPUs (AMD EPYC)."]}}